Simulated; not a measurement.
{"formula": "CeMgS3", "space_group": "P2_1/m", "property": "refractive index and optical absorption", "method": {"name": "r²SCAN by independent particles, moved to HSE06's gap, without excitons, local fields, phonons or spin–orbit coupling", "program": "dft", "known_error": "In our tests on 54 crystals with direct gaps over 1.2 eV, it missed the refractive index measured below the gap by 3% on average, while Abbe numbers were about a quarter too high, and absorption near the edge was often only half the measured."}, "notes": ["The onsets share the error of HSE06's gap. In our three tests on gaps that end in an empty f level, HSE06 without spin–orbit coupling lay 0 to 1.1 eV above the measured optical gap.", "The remaining notes are on the crystal's structure and ground state.", "r²SCAN leaves the 4f electron of trivalent Ce at the Fermi level, which can make an insulator a metal. A partly filled 4f shell has several states in r²SCAN, and a calculation can end in one that is up to 0.1 eV per atom above the lowest."], "caution": "Some of these results are doubtful; see the notes after them.", "structure": {"cell": {"a": 7.324, "b": 3.841, "c": 7.621, "beta": 96.2}, "sites": [["Ce", "2e", 0.1283, 0.25, 0.2709], ["Mg", "2e", 0.6376, 0.25, 0.1618], ["S", "2e", 0.1172, 0.25, 0.8801], ["S", "2e", 0.5975, 0.25, 0.8255], ["S", "2e", 0.8077, 0.25, 0.4698]], "relaxed_in": "r²SCAN", "starting_structure": "a calculated one from the Alexandria database"}, "values": {"refractive_index_at_long_wavelengths": 3.25, "electronic_permittivity": 10.6, "refractive_index_at_589_nm": 3.17, "refractive_index_at_589_nm_by_polarisation": {"at 11° from c": 2.93, "along b": 3.41, "at 17° from a": 3.25}, "birefringence_at_long_wavelengths": 0.472, "birefringence_at_589_nm": 0.481, "abbe_number": null, "onset_of_direct_absorption_at_1_per_μm_eV": 0.94, "onset_above_band_gap_eV": 0.15, "onset_of_direct_absorption_at_10_per_μm_eV": 1.39, "direct_absorption_at_589_nm_per_μm": 36, "efficiency_of_an_ideal_solar_cell_0.5_μm_thick_by_direct_absorption_percent": 24.0}, "ground_state": {"method": "r²SCAN", "program": "dft", "energy_above_hull_meV_per_atom": 74, "magnetic_order": "none"}, "notes_on_the_results": {"notes": ["Every transition is moved up by 0.67 eV, which makes the least direct gap 0.86 eV, as in HSE06. The band gap in HSE06 is 0.80 eV, and without phonons nothing is absorbed between the two.", "The transition across r²SCAN's least direct gap, at Γ, is weak: its Kane energy 2|p|²/m is 0.03 eV, as a mean over polarisations. No transition at that point up to 3.0 eV higher has a mean Kane energy of 1 eV.", "Some polarisation reaches 1 per μm at 0.88 eV, and at 0.97 eV all of them do, a spread of 0.09 eV. The first polarisation lies nearly perpendicular to the ab plane and the last along b, 90° apart.", "Up to 8 eV, the mean ε₂, smoothed by 0.1 eV, has peaks of 10 at 2.1 eV and 9.7 at 6.7 eV.", "Light of 589 nm lies above the direct gap, so the index there is the real part of a complex one, which we haven't tested and which can change fast with the wavelength. The mean index doesn't rise from 656 nm to 486, where it is 3.63 and 2.79, so it has no Abbe number.", "Sunlight (AM1.5G) offers 54.7 mA/cm² above the band gap of 0.80 eV, of which a film 500 nm thick on a mirror, with no reflection at its front, absorbs 51.1 by direct transitions. With only the radiative loss of a perfect absorber with that gap, a film's efficiency would be 24.0%. That is as uncertain as the absorption near the edge.", "The shift exceeds the gap that it corrects, so the strength of the absorption near the edge is uncertain. r²SCAN misplaces the f levels of Ce, so the transitions from or to them are unreliable.", "Spin–orbit coupling, which is left out, narrows the least direct gap by 0.11 eV, and may move the onsets by as much.", "The remaining notes are on the crystal's structure and ground state.", "In r²SCAN, a gap as narrow as this crystal's is often half the real one, or less.", "Its Ce comes out tetravalent, with no moment, which is doubtful in a compound without N, O, F or Cl: in our tests Ce was trivalent in all 30 such compounds that had a gap and a measured structure, though most of their formulas ask for that. So the real crystal, if it exists, may have moments on Ce, and then a narrower gap or none, whatever the method's usual error."]}, "run_times": {"this_property": ["HSE06 single point with band energies, 2 runs (10 atoms, 80 k-points): 2.0 min (bands at 6 k-points) and 3.2 min (bands at 5 k-points) on 16 vCPUs (Intel Xeon).", "HSE06 single point (10 atoms, 80 k-points): 87 s on 16 vCPUs (Intel Xeon).", "r²SCAN single point with independent-particle optics (10 atoms, 150 k-points, 75-point k-mesh for the optics, 105 bands, k·p interpolation between the k-points): 97 s on 4 vCPUs (Intel Xeon).", "r²SCAN single point with independent-particle optics (10 atoms, 150 k-points, 1 k-point for the optics, 37 empty bands): 53 s on 4 vCPUs (Intel Xeon).", "Together these used 2.0 vCPU-hours."]}}